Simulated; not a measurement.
{"formula": "Rb2LiCuCl6", "space_group": "Fm-3m", "property": "band gap", "method": {"name": "HSE06, without phonons or spin–orbit coupling", "program": "dft", "known_error": "In our tests on 44 magnetic insulators of 3d metals, HSE06 missed the measured gap, mostly an edge of absorption, by 0.7 eV on average, and was usually too wide."}, "notes": ["Whether the gap is direct is judged in the zone of the magnetic cell, which is twice as large as the crystal's primitive cell and folds its bands.", "HSE06 can hold up moments and open a false gap in a compound of more than divalent copper that is really a metal.", "The remaining notes are on the crystal's structure and ground state.", "r²SCAN can choose the wrong magnetic order, or give one to a crystal that really has none."], "values": {"band_gap_eV": 1.25, "gap_type": "indirect", "least_direct_gap_eV": 1.36, "sizes_of_the_largest_moments_within_atomic_spheres_μB": {"Cu": 0.86, "Cl": 0.14}}, "structure": {"cell": {"a": 9.87}, "sites": [["Rb", "8c", 0.25, 0.25, 0.25], ["Li", "4a", 0, 0, 0], ["Cu", "4b", 0.5, 0.5, 0.5], ["Cl", "24e", 0.2609, 0, 0]], "relaxed_in": "r²SCAN", "starting_structure": "a calculated one from the Alexandria database"}, "ground_state": {"method": "r²SCAN", "program": "dft", "energy_above_hull_meV_per_atom": 30, "band_gap_eV": 0.39, "magnetic_order": "antiferromagnetic"}, "run_times": {"this_property": ["HSE06 single point with band energies (20 atoms, 3×3×3 k-mesh, bands at 5 k-points, spin-polarised): 53 s on 16 vCPUs (Intel Xeon)."]}}